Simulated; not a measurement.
{"formula": "TaNi2Se3", "space_group": "P2_1/m", "property": "Bader charges", "method": {"name": "r²SCAN+rVV10, with Bader's analysis of the density", "program": "our DFT code", "known_error": "In our tests on over 100 crystals, our DFT code's and VASP's mean charges of an element differed by 0.01 e in the median, and by about 0.3 e at most, in perchlorates, where our DFT code's match a calculation with all the electrons."}, "notes": ["Sites are numbered by element in the order of the structure's list, and are given only where an element's atoms differ by 0.05 e or more.", "A Bader charge is not an oxidation state: in a salt it's usually smaller, and in an alloy it also counts how the atoms share the space.", "Our own script averages the atoms' charges, and gives any maximum of the density on a bond between two like atoms of a non-metal or metalloid to those atoms.", "Electrons between the atoms, as in an electride, count as an atom's unless the density has a maximum there.", "The values leave out spin–orbit coupling."], "caution": "The crystal's structure or ground state is in some doubt; see the notes after the results.", "structure": {"cell": {"a": 6.997, "b": 3.528, "c": 9.658, "beta": 104.94}, "sites": [["Ni", "2e", 0.0571, 0.25, 0.4312], ["Ni", "2e", 0.5938, 0.25, 0.0893], ["Ta", "2e", 0.2194, 0.25, 0.7031], ["Se", "2e", 0.5767, 0.25, 0.8369], ["Se", "2e", 0.7154, 0.25, 0.4915], ["Se", "2e", 0.9486, 0.25, 0.1726]], "relaxed_in": "r²SCAN+rVV10", "starting_structure": "a calculated one, made by putting other elements into a structure from the Materials Project or the Crystallography Open Database and relaxing it with the learned potential PET-OMat"}, "values": {"mean_charges_e": {"Ni": 0.09, "Ta": 1.64, "Se": -0.61}, "charges_of_unlike_sites_e": {"Ni1": 0.01, "Ni2": 0.17, "Se1": -0.52, "Se2": -0.61, "Se3": -0.68}, "mean_basin_volumes_Å3": {"Ni": 11.9, "Ta": 13.1, "Se": 26.1}}, "ground_state": {"method": "r²SCAN+rVV10", "program": "our DFT code", "energy_above_hull_meV_per_atom": 14, "magnetic_order": "antiferromagnetic", "kind_of_order_is_decided_in_this_method": false}, "notes_on_the_results": {"notes": ["The remaining notes are on the crystal's structure and ground state.", "The magnetic order is undecided, since the lowest states are too close to rank with confidence. DFT often gives a metal weak moments that the real one lacks, so this one's may not be real."]}, "run_times": {"this_property": ["Our DFT code, r²SCAN+rVV10 single point with Bader charges (24 atoms, 240 k-points, spin-polarised): 3.7 min on 16 vCPUs (AMD EPYC)."]}}